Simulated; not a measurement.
{"formula": "LaRh2IrGa4", "space_group": "R-3m", "property": "Mössbauer parameters", "of": {"nucleus": "193Ir"}, "method": {"name": "r²SCAN", "program": "dft", "known_error": "These runs use's own PAW data, which differ from the ground state's."}, "notes": ["Spin–orbit coupling is left out, which can move the gradients at and beside Ir. In our tests it moved some heavy elements' by next to nothing, and Bi's in Bi₂Se₃ by over half."], "values": {"sites": {"Ir": {"isomer_shift_mm_per_s": -1.07, "quadrupole_splitting_mm_per_s": -0.57, "Vzz_1e21_V_per_m2": -3.71, "asymmetry": 0, "Vzz_axis": "along c (towards a neighbouring Ga)"}}}, "structure": {"cell": {"a": 4.222, "c": 27.056}, "sites": [["La", "3a", 0, 0, 0], ["Rh", "6c", 0, 0, 0.2308], ["Ir", "3b", 0, 0, 0.5], ["Ga", "6c", 0, 0, 0.1325], ["Ga", "6c", 0, 0, 0.4053]], "relaxed_in": "r²SCAN", "starting_structure": "a calculated one from the Alexandria database"}, "ground_state": {"method": "r²SCAN", "program": "dft", "energy_above_hull_meV_per_atom": 96, "magnetic_order": "none"}, "notes_on_the_results": {"notes": ["The parameters are for atoms at rest. Velocities are for the γ ray of 73 keV. The splitting has the sign of eQVzz, for the ground level's tabulated quadrupole moment Q of +751 mb (Stone, IAEA, INDC(NDS)-0833, 2021).", "By Löwdin's projections in the DFT code, Ir's d orbitals hold 8.15 electrons, and dxy + dx²−y² − (dxz + dyz)/2 − dz² is +0.02, with z along the axis of Vzz. These counts move charge from anions to cations, so they compare only between sites with like neighbours, and to about 0.03 electron. A positive imbalance makes Vzz more positive, but uneven p orbitals, which aren't counted, often outweigh it.", "The isomer shift is against Ir metal, from the density at the nucleus by a straight line that is fitted to the measured shifts of 7 sites. So few sites make the known error itself unsure, and five of them are complex ions, which we calculated in salts of our own choice."]}, "run_times": {"this_property": ["r²SCAN single point with electric field gradients (8 atoms, 3,267 k-points): 44 s on 4 vCPUs (Intel Xeon).", "r²SCAN single point with electric field gradients on a coarser k-mesh as a check (8 atoms, 1,350 k-points): 44 s on 4 vCPUs (Intel Xeon).", "r²SCAN single point (8 atoms, 722 k-points): 40 s on 4 vCPUs (Intel Xeon).", "Together these used 8.5 vCPU-minutes."]}}